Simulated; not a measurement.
{"formula": "Eu3Ni6Si2", "space_group": "Im-3m", "property": "electric field gradients and quadrupole couplings", "method": {"name": "r²SCAN", "program": "our DFT code", "known_error": "In our tests on 74 crystals, none a known magnet or with a U, 83 quadrupole couplings lay typically 10% from the measured ones, but small ones can be far off, and in four salts with nearly degenerate d orbitals Fe's Mössbauer splittings were mostly 1.6 to 3 times too large."}, "notes": ["The gradients are for atoms at rest. Vzz is the tensor's principal value of largest size. A coupling is the size of eQVzz/h, for the isotope's tabulated quadrupole moment Q (Stone, IAEA, INDC(NDS)-0833, 2021).", "Spin–orbit coupling is left out, which can move the gradients at and beside Eu. In our tests it moved some heavy elements' by next to nothing, and Bi's in Bi₂Se₃ by over half.", "The gradient at Ni is less sure than the known error says. In our repeats of gradients over 0.3 × 10²¹ V/m² that passed our other checks, our DFT code's and VASP's sizes differed by over a quarter at 17 of 48 sites of Ni and 12 of 44 of Ir, against 4% of all others.", "We haven't compared a gradient at Eu with measurement, so the known error doesn't cover it.", "The gradients are those of the magnetic state, whose order, uneven filling of the orbitals or slight distortion can give a site a gradient or an asymmetry that the structure's symmetry forbids. Where it makes a site's atoms differ, the largest is given. An NQR line leaves out the hyperfine field of that order, which would split it.", "The remaining notes are on the crystal's structure and ground state.", "r²SCAN puts Eu's filled 4f levels too high, which narrows the gap of a compound of divalent Eu or closes it, and its volume can be 5% too small. It also binds trivalent Eu too weakly, by about 0.6 eV for each Eu atom beyond its usual error, in our test against measurement.", "r²SCAN can choose the wrong magnetic order in a metal."], "caution": "Some of these results are doubtful; see the notes after them.", "values": {"sites": {"Eu": {"Vzz_1e21_V_per_m2": 23.2, "asymmetry": 0.0, "Vzz_axis": "along ⟨100⟩", "isotope": "151Eu", "quadrupole_coupling_size_MHz": 506, "highest_NQR_line_MHz": 152}, "Ni": {"Vzz_1e21_V_per_m2": -2.66, "asymmetry": 0.13, "isotope": "61Ni", "quadrupole_coupling_size_MHz": 10.4, "highest_NQR_line_MHz": 5.23}, "Si": {"Vzz_1e21_V_per_m2": 0.53, "asymmetry": 0.0}}}, "structure": {"cell": {"a": 8.844}, "sites": [["Eu", "12e", 0.286, 0, 0], ["Ni", "24h", 0, 0.3277, 0.3277], ["Si", "8c", 0.25, 0.25, 0.25]], "relaxed_in": "r²SCAN", "starting_structure": "a calculated one from the Materials Project"}, "ground_state": {"method": "r²SCAN", "program": "our DFT code", "energy_above_hull_meV_per_atom": 57, "magnetic_order": "antiferromagnetic"}, "notes_on_the_results": {"notes": ["Among the atoms of Eu, Vzz lies along 3 different directions.", "At Ni and Si, a coarser mesh of k-points may change the gradient by up to a quarter, or by 0.04 × 10²¹ V/m² where it is small."]}, "run_times": {"this_property": ["Our DFT code, r²SCAN single point with electric field gradients, 2 runs (44 atoms, spin-polarised): 70 s (5×5×5 k-mesh) and 90 s (128 k-points) on 16 vCPUs (AMD EPYC)."]}}